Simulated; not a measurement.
{"formula": "SrAlON", "space_group": "Pca2_1", "property": "relaxed structure and formation energy", "method": {"name": "r²SCAN", "program": "dft", "known_error": "On compounds other than oxides and halides in our tests, it missed measured formation enthalpies by 0.06 eV per atom and volumes by 1.6% on average. Its competing phases and elements may have used any of our builds. Put on one zero, their energies agreed within 0.13 meV per atom in nine of ten, but about one magnetic run in fifty ended in another state."}, "notes": ["A learned potential took the relaxation's first steps, and DFT finished it. No distortion of lower symmetry was looked for, except any that an order of spins or orbitals brings, so the crystal may be unstable against one.", "The hull is built from a list of measured and predicted phases of these elements, in the same method. Most of those were relaxed by a learned potential and then loosely by DFT, which in a few left the potential's cell as it was.", "The formation energy is relative to fcc Sr (ferromagnetic in r²SCAN, unlike the real metal; the moments lower that metal by about 8 meV per Sr atom), fcc Al, O₂ molecules and N₂ molecules.", "Our list of phases has no other structure of this formula, so none was compared.", "The gap in r²SCAN is typically 20 to 30% too narrow, by our tests."], "structure": {"cell": {"a": 5.831, "b": 7.338, "c": 5.32}, "sites": [["Sr", "4a", 0.0543, 0.1718, 0], ["Al", "4a", 0.086, 0.593, 0.0047], ["O", "4a", 0.0012, 0.1638, 0.4882], ["N", "4a", 0.1367, 0.5443, 0.3428]], "relaxed_in": "r²SCAN", "before_relaxation": {"source": "a calculated one from the Open Quantum Materials Database", "space_group": "Pca2_1", "cell": {"a": 5.841, "b": 7.362, "c": 5.326}, "sites": [["Sr", "4a", 0.0536, 0.1706, 0], ["Al", "4a", 0.0851, 0.5929, 0.0061], ["O", "4a", 0.0055, 0.164, 0.4871], ["N", "4a", 0.1361, 0.5469, 0.3453]]}}, "values": {"formation_energy_eV_per_atom": -2.214, "energy_above_hull_meV_per_atom": 89, "cohesive_energy_eV_per_atom": 5.47, "band_gap_eV": 2.64, "gap_is_direct": true, "least_direct_gap_eV": 2.64, "density_g_per_cm3": 4.22, "volume_Å3_per_atom": 14.23, "magnetic_order": "none", "dimensions_of_bonding": 3, "is_polar": true, "nearest_neighbours_Å": {"Al–N": 1.86, "Al–O": 1.86, "Sr–O": 2.48}, "neighbours": {"Sr": "5 O (4 at 2.48 to 2.74 and 1 at 3.24 Å), 1 N at 2.51 Å and 4 Al at 3.10 to 3.30 Å [2 more N at 3.32 to 3.38 Å]", "Al": "3 N (2 at 1.86 and 1 at 1.87 Å) and 1 O at 1.86 Å [AlN₃O tetrahedron, angles 106 to 117°]", "O": "1 Al at 1.86 Å and 5 Sr (4 at 2.48 to 2.74 and 1 at 3.24 Å)", "N": "3 Al (2 at 1.86 and 1 at 1.87 Å) and 1 Sr at 2.51 Å"}, "shortest_distances_of_other_pairs_Å": {"Al–Al": 3.15, "Sr–Sr": 3.51}, "lowest_mixture_of_other_formulas": [{"formula": "AlN", "space_group": "P6_3mc", "share_of_atoms": 0.5, "formation_energy_eV_per_atom": -1.631, "structure_is_from": "the Materials Project"}, {"formula": "SrO", "space_group": "Fm-3m", "share_of_atoms": 0.5, "formation_energy_eV_per_atom": -2.976, "structure_is_from": "the Materials Project"}], "energy_above_that_mixture_meV_per_atom": 89}, "notes_on_the_results": {"notes": ["Through its 5 O and 1 N, Sr shares edges with 8 Sr and 2 Al, and corners with 4 Sr (Sr–O–Sr 166 to 177°) and 4 Al. Through its 1 O and 3 N, Al shares edges with 2 Sr, and corners with 4 Sr and 6 Al (Al–N–Al 116 to 123°).", "No moments survive from a start with parallel spins.", "The band gap is direct, at Γ."]}, "run_times": {"relaxation_and_ground_state": ["The learned potential PET-MAD, first guess at the structure, which DFT may not use (16 atoms): 10 s on 4 vCPUs (Intel Xeon).", "r²SCAN single point, 2 runs (16 atoms): 20 s (48 k-points, spin-polarised) and 22 s (160 k-points) on 4 vCPUs (AMD EPYC).", "r²SCAN relaxation (16 atoms, 48 k-points, 6 steps): 21 s on 4 vCPUs (AMD EPYC).", "r²SCAN single point with band energies (16 atoms, 54 k-points, bands at 72 k-points): 8 s on 16 vCPUs (AMD EPYC).", "r²SCAN single point with band energies, 2 runs (16 atoms, 54 k-points): 10 s (bands at 4 k-points) and 12 s (bands at 7 k-points) on 4 vCPUs (AMD EPYC).", "Together these used 8.5 vCPU-minutes."]}}